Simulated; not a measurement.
{"formula": "NaAc2TaS6", "space_group": "R-3", "property": "refractive index and optical absorption", "method": {"name": "r²SCAN+rVV10 by independent particles, moved to HSE06's gap, without excitons, local fields, phonons or spin–orbit coupling", "program": "dft", "known_error": "In our tests on 54 crystals with direct gaps over 1.2 eV, it missed the refractive index measured below the gap by 3% on average, while Abbe numbers were about a quarter too high, and absorption near the edge was often only half the measured."}, "notes": ["The onsets share the error of HSE06's gap. In our tests on 150 semiconductors to which it gave 1 to 4 eV, HSE06 missed the measured gap by 0.3 eV on average, and was up to about 1 eV too narrow in ionic ones.", "The remaining notes are on the crystal's structure and ground state.", "The gap in r²SCAN+rVV10 is typically 20 to 30% too narrow, by our tests."], "caution": "Some of these results are doubtful; see the notes after them.", "values": {"refractive_index_at_long_wavelengths": 2.72, "electronic_permittivity": 7.4, "refractive_index_at_589_nm": 3.31, "refractive_index_at_589_nm_by_polarisation": {"across c": 3.15, "along c": 3.61}, "birefringence_at_long_wavelengths": 0.051, "birefringence_at_589_nm": 0.456, "abbe_number": null, "onset_of_direct_absorption_at_1_per_μm_eV": 2.13, "onset_above_band_gap_eV": 0.25, "onset_of_direct_absorption_at_10_per_μm_eV": 2.29, "direct_absorption_at_589_nm_per_μm": 0.8, "efficiency_of_an_ideal_solar_cell_0.5_μm_thick_by_direct_absorption_percent": 19.0}, "structure": {"cell": {"a": 7.179, "c": 15.971}, "sites": [["Na", "3a", 0, 0, 0], ["Ac", "6c", 0, 0, 0.2552], ["Ta", "3b", 0, 0, 0.5], ["S", "18f", 0.0278, 0.4243, 0.2527]], "relaxed_in": "r²SCAN+rVV10", "starting_structure": "a calculated one from the Alexandria database"}, "ground_state": {"method": "r²SCAN+rVV10", "program": "dft", "energy_above_hull_meV_per_atom": 47, "magnetic_order": "none"}, "notes_on_the_results": {"notes": ["Every transition is moved up by 0.51 eV, which makes the least direct gap 1.92 eV, as in HSE06. The band gap in HSE06 is 1.88 eV, and without phonons nothing is absorbed between the two.", "The transition across r²SCAN+rVV10's least direct gap, at Γ, is weak: its Kane energy 2|p|²/m is 0.25 eV, as a mean over polarisations (0.00 across c and 0.76 along c). The first transition at that point whose mean Kane energy is 1 eV or more lies 0.90 eV higher.", "Some polarisation reaches 1 per μm at 2.01 eV, and at 2.20 eV all of them do, a spread of 0.20 eV. By axis, it is first reached at 2.20 eV across c and 2.01 eV along c.", "Up to 9 eV, the mean ε₂, smoothed by 0.1 eV, has peaks of 6.1 at 2.5 eV, 6.2 at 3.5 eV, 10 at 6.2 eV and 8.3 at 7.6 eV.", "Light of 589 nm lies above the direct gap, so the index there is the real part of a complex one, which we haven't tested and which can change fast with the wavelength. The mean index rises by 0.0493 from 656 to 486 nm, for an Abbe number of 47.1, which doesn't count, since the crystal absorbs at or near those wavelengths.", "Sunlight (AM1.5G) offers 17.4 mA/cm² above the band gap of 1.88 eV, of which a film 500 nm thick on a mirror, with no reflection at its front, absorbs 13.1. With only the radiative loss of a perfect absorber with that gap, a film's efficiency would be 19.0%.", "The remaining notes are on the crystal's structure and ground state.", "The crystal's relaxation began in space group R3 with 10 atoms in the primitive cell, and ended within 0.03 Å of the higher symmetry of space group R-3."]}, "run_times": {"this_property": ["HSE06 single point (10 atoms, 4×4×4 k-mesh): 13 s on 16 vCPUs (AMD EPYC).", "r²SCAN+rVV10 single point with independent-particle optics, 2 runs (10 atoms, 80 k-points): 31 s (1 k-point for the optics, 45 empty bands) and 13 min (74 empty bands, k·p interpolation between the k-points) on 4 vCPUs (Intel Xeon).", "Together these used 58 vCPU-minutes."]}}